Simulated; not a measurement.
{"formula": "HgTe", "space_group": "F-43m", "property": "relaxed structure and ground state", "method": {"name": "vdW-DF2", "program": "VASP 6.6.1", "in_general": "The crystal is relaxed with density functional theory in VASP, a plane-wave PAW code, using vdW-DF2, a nonlocal van der Waals functional, with spin. DFT starts from a learned potential's guess (PET-MAD or PET-OMat) where that lies near the starting structure, and from the starting structure too where the guess goes far. A few collinear magnetic orders are tried wherever a moment survives, and the relaxation keeps the starting symmetry unless such an order lowers it. All this is at 0 K, for perfectly ordered crystals, without zero-point energy, spin–orbit coupling or a Hubbard U. VASP gives the energies, forces and stresses, and our own optimiser moves the atoms and the cell, with the stress corrected for the finite cutoff."}, "values": {"volume_Å3_per_atom": 41.0, "density_g_per_cm3": 6.65, "formation_energy_eV_per_atom": 0.038, "band_gap_eV": 0.0, "magnetic_order": "none"}, "structure": {"cell": {"a": 6.897}, "sites": [["Hg", "4a", 0, 0, 0], ["Te", "4c", 0.25, 0.25, 0.25]], "relaxed_in": "vdW-DF2", "starting_structure": "a measured one from the Crystallography Open Database", "before_relaxation": {"space_group": "F-43m", "cell": {"a": 6.46}, "sites": [["Hg", "4a", 0, 0, 0], ["Te", "4c", 0.25, 0.25, 0.25]]}}, "measured": ["Measured at an unlisted temperature: a = 6.460 Å (Delves and Lewis, Journal of Physics and Chemistry of Solids 24, 549, 1963; COD 1537778). The relaxed volume is 21.7% larger."], "notes_on_the_results": {"notes": ["Relaxed HgTe: space group F-43m, 2 atoms in the primitive cell, 41.00 Å³ per atom, 6.65 g/cm³", "Neighbours: Hg has 4 Te at 2.99 Å [HgTe₄ tetrahedron]. Te has 4 Hg at 2.99 Å.", "Formation energy: 0.038 eV per atom, from fcc Hg (space group Fm-3m, not its usual form) and trigonal Te (space group P3_121).", "Magnetism: no moments. No lower state came from starting with parallel spins.", "Band gap (vdW-DF2): none, or under 0.05 eV, as the valence and conduction bands touch or nearly do. The density of states at the Fermi level, averaged over about 0.1 eV, is 0.02 per eV per atom."]}, "run_times": {"this_calculation": ["VASP, vdW-DF2 single point, 3 runs (2 atoms, light settings): from 15 s (8×8×8 k-mesh) to 33 s (8×8×8 k-mesh, spin-polarised) on 16 vCPUs (AMD EPYC), summing to 64 s.", "The learned potential PET-OMat, finite-difference Hessian to precondition DFT's relaxation, 2 runs (2 atoms): 8 to 9 s each on 4 vCPUs (AMD EPYC).", "VASP, vdW-DF2 relaxation, 2 runs (2 atoms): 47 s (11×11×11 k-mesh, 3 steps) and 76 s (9×9×9 k-mesh, 4 steps) on 16 vCPUs (AMD EPYC).", "VASP, vdW-DF2 single point with band energies (2 atoms, 8×8×8 k-mesh, bands at 243 k-points): 47 s on 16 vCPUs (AMD EPYC).", "Together these used 64 vCPU-minutes."]}}